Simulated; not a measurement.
{"formula": "Na2MnBr6", "space_group": "P2_1/c", "property": "relaxed structure and formation energy", "method": {"name": "r²SCAN+U+rVV10 (U = 1.7 eV on Mn)", "program": "dft", "known_error": "On oxides and halides with a U in our tests, it missed measured formation enthalpies by 0.03 eV per atom and volumes by 2% on average. Its competing phases and elements may have used any of our builds. Put on one zero, their energies agreed within 0.13 meV per atom in nine of ten, but about one magnetic run in fifty ended in another state."}, "notes": ["A learned potential took the relaxation's first steps, and DFT finished it. No distortion of lower symmetry was looked for, except any that an order of spins or orbitals brings, so the crystal may be unstable against one.", "The hull is built from a list of measured and predicted phases of these elements, in the same method. Most of those were relaxed by a learned potential and then loosely by DFT, which in a few left the potential's cell as it was.", "The energies of the metals with a U, and of O₂, F₂ and Cl₂, each have a shift that is fitted to measured formation enthalpies.", "A label such as Br1 counts that element's sites, in the structure's order.", "The formation energy is relative to bcc Na, Mn's fitted energy and solid Br₂.", "Our list of phases has no other structure of this formula, so none was compared.", "In our tests on five chlorides and bromides, the gap in r²SCAN with a U was up to 1.5 eV too narrow.", "r²SCAN+U+rVV10 can choose the wrong magnetic order, or give one to a crystal that really has none."], "structure": {"cell": {"a": 6.775, "b": 7.109, "c": 11.84, "beta": 123.87}, "sites": [["Na", "4e", 0.2906, 0.0915, 0.7582], ["Mn", "2a", 0, 0, 0], ["Br", "4e", 0.1313, 0.0165, 0.2416], ["Br", "4e", 0.2288, 0.7045, 0.0484], ["Br", "4e", 0.352, 0.1892, 0.0547]], "relaxed_in": "r²SCAN+U+rVV10 (U = 1.7 eV on Mn)", "before_relaxation": {"source": "a calculated one from the Alexandria database", "space_group": "P2_1/c", "cell": {"a": 7.01, "b": 7.359, "c": 12.059, "beta": 124.06}, "sites": [["Na", "4e", 0.2933, 0.0943, 0.7643], ["Mn", "2a", 0, 0, 0], ["Br", "4e", 0.1221, 0.0199, 0.2353], ["Br", "4e", 0.2239, 0.7175, 0.0508], ["Br", "4e", 0.3397, 0.1824, 0.0557]]}}, "values": {"formation_energy_eV_per_atom": -1.149, "energy_above_hull_meV_per_atom": 71, "band_gap_eV": 0.57, "gap_is_direct": false, "least_direct_gap_eV": 0.61, "density_g_per_cm3": 4.07, "volume_Å3_per_atom": 26.31, "magnetic_order": "ferromagnetic", "kind_of_order_is_decided_in_this_method": true, "net_moment_μB_per_formula_unit": 3.0, "dimensions_of_bonding": 3, "is_polar": false, "nearest_neighbours_Å": {"Mn–Br": 2.48, "Na–Br": 2.96}, "neighbours": {"Na": "8 Br at 2.96 to 3.46 Å [1 more Br at 3.99 Å]", "Mn": "6 Br (4 at 2.48 and 2 at 2.49 Å) [MnBr₆ octahedron]", "Br1": "1 Mn at 2.48 Å and 2 Na at 2.96 Å", "Br2": "1 Mn at 2.48 Å and 3 Na (2 at 3.10 and 1 at 3.46 Å)", "Br3": "1 Mn at 2.49 Å and 3 Na (1 at 2.96, 1 at 3.09 and 1 at 3.37 Å)"}, "shortest_distances_of_other_pairs_Å": {"Na–Mn": 3.87}, "lowest_mixture_of_other_formulas": [{"formula": "NaBr", "space_group": "Fm-3m", "share_of_atoms": 0.444, "formation_energy_eV_per_atom": -1.8, "structure_is_from": "the Materials Project"}, {"formula": "MnBr2", "space_group": "P-3m1", "share_of_atoms": 0.333, "formation_energy_eV_per_atom": -1.259, "structure_is_from": "the Materials Project"}, {"formula": "Br2", "share_of_atoms": 0.222}], "energy_above_that_mixture_meV_per_atom": 71}, "notes_on_the_results": {"notes": ["Through its 8 Br, Na shares a face with 1 Mn, edges with 4 Na and 2 Mn, and corners with 6 Na and 1 Mn. Through its 6 Br, Mn shares faces with 2 Na, edges with 4 Na, and corners with 2 Na.", "The relaxed crystal is itself among the listed phases, one from Alexandria.", "Occupations of the d shells' natural orbitals, out of 1 for each spin, with U = 1.7 eV on Mn: Mn, majority 1.00 × 3, 0.76, 0.75 and minority 0.28, 0.27, 0.07 × 2, 0.06.", "The band gap is indirect, from Γ to the zone-boundary point k = (0.5, 0.5, −0.5). Both edges of the gap belong to the majority spin. The least direct gap within one spin lies at Γ. Here k is in the reciprocal axes of the conventional cell."]}, "run_times": {"relaxation_and_ground_state": ["The learned potential PET-OMat, first guess at the structure, which DFT may not use (18 atoms): 7 s on 4 vCPUs (Intel Xeon).", "r²SCAN+U+rVV10 single point, 20 runs (spin-polarised): from 6 s (18 atoms, 48 k-points, light settings) to 86 s (72 atoms, 32 k-points) on 16 vCPUs, summing to 8.2 min.", "r²SCAN+U+rVV10 relaxation (18 atoms, 36 k-points, spin-polarised, 6 steps): 23 s on 16 vCPUs (Intel Xeon).", "r²SCAN+U+rVV10 single point with band energies, 2 runs (18 atoms, 128 k-points, spin-polarised): 32 s (bands at 19 k-points) and 43 s (bands at 103 k-points) on 16 vCPUs (Intel Xeon).", "Together these used 2.6 vCPU-hours."]}}